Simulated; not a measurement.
{"material": "amorphous Hf₅₁Nb₃₁Y₁₈ oxide", "nominal_atomic_percent": {"Hf": 16.64, "Nb": 10.11, "O": 67.37, "Y": 5.87}, "how_its_cells_were_made": "The learned potential PET-MAD-S 1.6 cooled 6 melts of about 100 atoms (starting temperature 4200 to 4500 K) at 92 to 99 K/ps, with its pressure corrected to DFT's, to 45% of their starting temperature, and then to 300 K in a few ps. VASP, in r²SCAN+rVV10 without spin, then relaxed each glass's atoms and volume at 0 K. Springs kept the hot anions from pairing. So fast a quench leaves more disorder than a real glass has, and the composition may really crystallise or unmix.", "cells": 6, "density": {"method": "The volume that VASP's r²SCAN+rVV10 gave after the learned potential's quench.", "known_error": "It was 4% from the measured density (root mean square) in 45 oxide glasses and dense films.", "g_per_cm3": 7.14}, "thermal_conductivity": {"method": "Calculated by the harmonic theory of Allen and Feldman, in r²SCAN+rVV10 without spin, by our plane-wave PAW DFT code. That relaxed each cell's atoms again at its volume, to 0.003 eV/Å, and found its force constants by perturbation theory, at 500 eV and Γ. They were interpolated to 4×4×4 wavevectors, with the long-ranged forces of the Born charges. A mode's diffusivity sums its couplings to the others by the heat flux, and we gave that sum's delta function a Gaussian's standard deviation of 1.1 to 1.2 meV, which is four spacings of the lower half of the modes. The modes have Bose–Einstein statistics, and the structure is frozen at every temperature. Anharmonicity, the long free paths of sound waves, any electrons' heat and a film's interfaces are left out.", "known_error": "It usually reads low, and it failed its check on films. For about 55 bulk oxide glasses at room temperature, it gave a median 0.8 of the measured value, and 0.65 to 1.1 for eight in ten. About a quarter of those were measured as diffusivities, which we multiplied by our own heat capacities. For 19 oxide and nitride films the median was 0.8 too, but that range was 0.5 to 1.6, and it predicted the changes between one laboratory's films no better than assuming none. In–Zn and In–Ga–Zn oxides read 0.45 to 0.75, and no oxide of Hf or Zr could be checked. Other temperatures are nearly unchecked, and the cold values can be much lower still, as Si₃N₄'s was at 100 K.", "numerical_tests": "In tests on three to fourteen oxide cells each, other k-points, a higher cutoff or HSE06 moved the value at 300 K by under 2%. Twice the atoms moved Al₂O₃'s by 2%, and SiO₂'s by −1 ± 8%. VASP's force constants, with our own sum, agreed within 3% in two cells.", "cautions": ["Some of these results are doubtful; see the notes after them."], "at_300_k_w_per_m_k": 0.839, "its_standard_error_over_the_cells": 0.02, "by_cell_at_300_k_w_per_m_k": {"1": 0.839, "2": 0.793, "3": 0.844, "4": 0.864, "5": 0.79, "6": 0.902}, "thermal_diffusivity_at_300_k_mm2_per_s": 0.343, "by_temperature_w_per_m_k": {"100 K": 0.414, "150 K": 0.572, "200 K": 0.691, "250 K": 0.777, "300 K": 0.839, "400 K": 0.917, "500 K": 0.961, "600 K": 0.988}, "notes_on_the_results": {"cautions": ["In cells 1, 3 and 6, some interpolated modes away from Γ are imaginary, and are left out."]}}, "minimum_thermal_conductivity": {"method": "Cahill and Pohl's formula, for comparison, with the speeds of sound from Voigt's averages of VASP's r²SCAN+rVV10 elastic constants. For those a learned potential proposed how the ions follow a strain.", "known_error": "For about 75 oxides and nitrides, the value at 300 K was a median 1.0 times the measured one, and 0.7 to 1.6 for eight in ten. Such cells' Young's moduli average about a fifth under the measured ones, so the speeds are probably a tenth low.", "longitudinal_and_transverse_speeds_km_per_s": [4.88, 2.6], "at_300_k_w_per_m_k": 0.92, "at_high_temperature_w_per_m_k": 1.0}, "thermodynamics": {"method": "Our harmonic sums over the same r²SCAN+rVV10 modes of our DFT code, at constant volume.", "known_error": "They weren't checked against measurements. They leave out anharmonicity, expansion, the glass transition and the configurational entropy.", "heat_capacity_j_per_g_k": {"100 K": 0.142, "150 K": 0.214, "200 K": 0.27, "250 K": 0.311, "300 K": 0.342, "400 K": 0.381, "500 K": 0.403, "600 K": 0.417}, "vibrational_entropy_at_300_k_j_per_k_and_mole_of_atoms": 20.0, "zero_point_energy_mev_per_atom": 68.3}, "vibrations": {"method": "Our sums over the same harmonic r²SCAN+rVV10 modes and Allen–Feldman diffusivities of our DFT code, with the cells pooled. A participation ratio is 1 where all atoms share a mode's energy equally.", "known_error": "They weren't checked against measurements. In four cells of various glasses, VASP's wavenumbers agreed within about 5 cm⁻¹ (root mean square). So small a cell describes the lowest band poorly, and overstates a localised mode's participation ratio.", "columns": ["per cent of the modes", "their mean diffusivity in mm²/s", "per cent of the conductivity at 300 K", "their mean participation ratio at Γ", "per cent of the infrared intensity at Γ, by the Born charges of every cell"], "by_wavenumber_per_cm": {"0 to 50": [1.7, 0.881, 5.8, 0.2, 0.1], "50 to 100": [7.4, 0.498, 14.1, 0.24, 0.7], "100 to 150": [9.6, 0.402, 14.5, 0.29, 1.7], "150 to 200": [9.0, 0.363, 11.9, 0.36, 3.0], "200 to 250": [9.1, 0.305, 9.7, 0.39, 6.5], "250 to 300": [8.0, 0.282, 7.5, 0.38, 9.6], "300 to 350": [7.2, 0.284, 6.5, 0.38, 12.6], "350 to 400": [6.8, 0.291, 5.8, 0.36, 11.4], "400 to 450": [6.7, 0.29, 5.3, 0.33, 11.3], "450 to 500": [6.7, 0.282, 4.8, 0.31, 9.6], "500 to 550": [6.0, 0.278, 3.9, 0.28, 9.2], "550 to 600": [4.9, 0.291, 3.0, 0.26, 5.7], "600 to 650": [4.4, 0.298, 2.5, 0.25, 5.7], "650 to 700": [3.2, 0.313, 1.7, 0.25, 4.9], "700 to 750": [2.9, 0.297, 1.3, 0.25, 2.7], "750 to 800": [2.6, 0.273, 1.0, 0.2, 1.9], "800 to 850": [2.0, 0.157, 0.4, 0.13, 1.2], "850 to 900": [1.3, 0.085, 0.1, 0.07, 1.3], "900 to 950": [0.5, 0.102, 0.1, 0.03, 0.9]}}, "dielectric_response": {"method": "Perturbation theory in r²SCAN+rVV10 by our DFT code, on a shifted 2×2×2 mesh, with the ions' part from the harmonic modes at Γ. One soft mode can dominate that part in a cell, so these are medians over every cell.", "known_error": "These weren't themselves checked against measurements. In 356 oxide cells both constants were a median 2% above those of a method in VASP, whose static constant erred by about 25% against measured oxides. That one was 1.6 to 1.8 times too high for five of nine films with much La or Zr, and only 0.4 to 0.6 of the four highest measured constants, those of Nb₂O₅, SrTa₂O₆, LaLuO₃ and a bismuth borate.", "electronic_dielectric_constant": 4.45, "static_dielectric_constant": 20.7, "mean_born_charges_e": {"Hf": 5.08, "Nb": 5.79, "O": -2.48, "Y": 4.06}}, "run_times": ["r²SCAN+rVV10 relaxation, perturbation theory with a field and Allen–Feldman sums in our DFT code, 6 runs (98 to 102 atoms): 653 to 783 s each on 16 vCPUs (AMD EPYC)."]}